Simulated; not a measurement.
{"formula": "PrZn5", "space_group": "P6/mmm", "property": "relaxed structure and formation energy", "method": {"name": "r²SCAN", "program": "our DFT code", "known_error": "On compounds of trivalent lanthanides with 4f in the core in our tests, it missed measured volumes by 1.5% and five formation enthalpies by 0.1 eV per atom on average. Its competing phases and elements may have used one too. Put on one zero, their energies agreed within 0.13 meV per atom in nine of ten, but about one magnetic run in fifty ended in another state."}, "notes": ["A learned potential took the relaxation's first steps, and DFT finished it. No distortion of lower symmetry was looked for, except any that an order of spins or orbitals brings, so the crystal may be unstable against one.", "The hull is built from a list of measured and predicted phases of these elements, in the same method. Most of those were relaxed by a learned potential and then loosely by DFT, which in a few left the potential's cell as it was.", "The states at the Fermi level are averaged over about 0.1 eV.", "A label such as Zn1 counts that element's sites, in the structure's order.", "The formation energy is relative to double hcp Pr and hcp Zn.", "Pr is calculated as trivalent, with its 4f electrons held in the core, so their moment and levels are left out. Its PAW file is pslibrary's, regenerated with an added f projector that was set by agreement with VASP.", "Holding 4f in the core leaves false steps in formation energy from one lanthanide to the next. The energy above the hull mostly cancels these steps. A frozen 4f shell overstates the lanthanides' contraction. In our r²SCAN tests against measured cells, insulators' volumes were typically 2% too large with Pr or Nd and 1 to 2% too small with Dy to Tm, against 0.5% too large with Y, La or Lu."], "caution": "Some of these results are doubtful; see the notes after them.", "values": {"formation_energy_eV_per_atom": -0.349, "energy_above_hull_meV_per_atom": 0, "band_gap_eV": 0.0, "states_at_fermi_level_per_eV_per_atom": 0.33, "unenhanced_sommerfeld_coefficient_mJ_per_K2_per_mol_of_atoms": 0.78, "density_g_per_cm3": 7.43, "volume_Å3_per_atom": 17.43, "magnetic_order_without_4f_moments": "none", "dimensions_of_bonding": 3, "is_polar": false, "nearest_neighbours_Å": {"Zn–Zn": 2.6, "Pr–Zn": 3.1}, "neighbours": {"Pr": "18 Zn (6 at 3.10 and 12 at 3.40 Å)", "Zn1": "9 Zn (6 at 2.60 and 3 at 3.10 Å) and 3 Pr at 3.10 Å", "Zn2": "8 Zn (4 at 2.60 and 4 at 2.69 Å) and 4 Pr at 3.40 Å [icosahedron]"}, "lowest_mixture_of_other_formulas": [{"formula": "PrZn4", "space_group": "Cmcm", "share_of_atoms": 0.583, "formation_energy_eV_per_atom": -0.371, "structure_is_by_analogy": true}, {"formula": "Pr3Zn22", "space_group": "I4_1/amd", "share_of_atoms": 0.417, "formation_energy_eV_per_atom": -0.316, "structure_is_from": "the Materials Project"}], "energy_above_that_mixture_meV_per_atom": -1}, "structure": {"cell": {"a": 5.378, "c": 4.175}, "sites": [["Pr", "1a", 0, 0, 0], ["Zn", "2c", "1/3", "2/3", 0], ["Zn", "3g", 0.5, 0, 0.5]], "relaxed_in": "r²SCAN", "before_relaxation": {"source": "a calculated one from the Materials Project", "space_group": "P6/mmm", "cell": {"a": 5.357, "c": 4.212}, "sites": [["Pr", "1a", 0, 0, 0], ["Zn", "2c", "1/3", "2/3", 0], ["Zn", "3g", 0.5, 0, 0.5]]}}, "notes_on_the_results": {"notes": ["Learned potentials relaxed some other structures of this formula and put them higher, and DFT didn't calculate them, so one may still be lower. The nearest is in space group P6_3/mmc, and is estimated to lie about 25 meV per atom higher.", "The relaxed crystal is itself among the listed phases, one from the Materials Project, and the Materials Project or the COD lists a sample in its space group.", "No lower state came from starting with parallel or opposed spins."]}, "run_times": {"relaxation_and_ground_state": ["The learned potential PET-OMat, first guess at the structure, which DFT may not use (6 atoms): 8 s on 4 vCPUs (AMD EPYC).", "Our DFT code, r²SCAN single point, 10 runs: from 7 s (6 atoms, 441 k-points, light settings) to 16 s (12 atoms, 245 k-points, spin-polarised, light settings) on 4 vCPUs (AMD EPYC), summing to 92 s.", "Our DFT code, r²SCAN single point, 2 runs (12 atoms, spin-polarised, light settings): 10 s (240 k-points) and 12 s (216 k-points) on 16 vCPUs (AMD EPYC).", "Our DFT code, r²SCAN relaxation (6 atoms, 441 k-points, 5 steps): 13 s on 4 vCPUs (AMD EPYC).", "Our DFT code, r²SCAN single point with band energies (6 atoms, 640 k-points, bands at 171 k-points): 14 s on 4 vCPUs (AMD EPYC).", "Together these used 14 vCPU-minutes."]}}